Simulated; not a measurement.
{"formula": "Ag2Zr(BO3)2", "space_group": "C2/m", "property": "refractive index and optical absorption", "method": {"name": "r²SCAN by independent particles, moved to HSE06's gap, without excitons, local fields, phonons or spin–orbit coupling", "program": "dft", "known_error": "In our tests on 54 crystals with direct gaps over 1.2 eV, it missed the refractive index measured below the gap by 3% on average, while Abbe numbers were about a quarter too high, and absorption near the edge was often only half the measured."}, "notes": ["The onsets share the error of HSE06's gap. In our tests on nine compounds of Cu with an early transition metal, HSE06 was usually too wide, by 0.3 eV on average, and in two such oxides of Ag it was within 0.25.", "The remaining notes are on the crystal's structure and ground state.", "r²SCAN puts Cu's and Ag's filled d levels too high, so such a compound's gap is typically 0.8 to 1.5 eV too narrow, and can close."], "structure": {"cell": {"a": 9.078, "b": 5.266, "c": 6.596, "beta": 124.36}, "sites": [["Ag", "4i", 0.1889, 0, 0.6348], ["Zr", "2a", 0, 0, 0], ["B", "4i", 0.4375, 0, 0.2256], ["O", "4i", 0.2744, 0, 0.1885], ["O", "8j", 0.0232, 0.2756, 0.2457]], "relaxed_in": "r²SCAN", "starting_structure": "a calculated one from the Alexandria database"}, "values": {"refractive_index_at_long_wavelengths": 1.93, "electronic_permittivity": 3.73, "refractive_index_at_589_nm": 1.97, "refractive_index_at_589_nm_by_polarisation": {"at 24° from c": 1.9, "along b": 1.98, "at 11° from a": 2.02}, "birefringence_at_long_wavelengths": 0.108, "birefringence_at_589_nm": 0.119, "abbe_number": 33, "onset_of_direct_absorption_at_1_per_μm_eV": 3.88, "onset_above_band_gap_eV": 0.92, "onset_of_direct_absorption_at_10_per_μm_eV": 5.46, "direct_absorption_at_589_nm_per_μm": 0, "efficiency_of_an_ideal_solar_cell_0.5_μm_thick_by_direct_absorption_percent": 0.5}, "ground_state": {"method": "r²SCAN", "program": "dft", "energy_above_hull_meV_per_atom": 50, "magnetic_order": "none"}, "notes_on_the_results": {"notes": ["Every transition is moved up by 1.15 eV, which makes the least direct gap 3.16 eV, as in HSE06. The band gap in HSE06 is 2.96 eV, and without phonons nothing is absorbed between the two.", "The transition across r²SCAN's least direct gap, at Γ, is forbidden or nearly so: its Kane energy 2|p|²/m is under 0.01 eV. The first transition at that point whose mean Kane energy is 1 eV or more lies 1.79 eV higher.", "Direct absorption that is under 1 per μm, but can still matter in a thick piece, begins at the least direct gap of 3.16 eV.", "Some polarisation reaches 1 per μm at 3.60 eV, and at 4.50 eV all of them do, a spread of 0.90 eV. The first polarisation lies at 14° from a and the last at 45° from c, 87° apart.", "Up to 10 eV, the mean ε₂, smoothed by 0.1 eV, has peaks of 3.9 at 6.5 eV and 3.9 at 8.4 eV.", "Sunlight (AM1.5G) offers 2.1 mA/cm² above the band gap of 2.96 eV, of which a film 500 nm thick on a mirror, with no reflection at its front, absorbs 0.2 by direct transitions. With only the radiative loss of a perfect absorber with that gap, a film's efficiency would be 0.5%."]}, "run_times": {"this_property": ["HSE06 single point with band energies (11 atoms, 75 k-points, bands at 6 k-points): 15 s on 16 vCPUs (AMD EPYC).", "r²SCAN single point with independent-particle optics (11 atoms, 135 k-points, 82 bands, k·p interpolation between the k-points): 41 s on 4 vCPUs (AMD EPYC).", "r²SCAN single point with independent-particle optics (11 atoms, 135 k-points, 1 k-point for the optics, 21 empty bands): 13 s on 4 vCPUs (AMD EPYC).", "Together these used 7.6 vCPU-minutes."]}}